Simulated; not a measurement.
{"formula": "Ag2PbGeS4", "space_group": "Ama2", "property": "orbital make-up of the electronic states", "method": {"name": "r²SCAN, with Löwdin's projections of the states", "program": "our DFT code", "known_error": "In our tests on 61 crystals, our DFT code and VASP agreed within 0.05 eV on a centre and 1 point on a share nine times in ten, but another choice of orbitals often changes a share by 10 to 60% of itself, and typically moves a centre by 0.1 eV, or by 0.3 for an early metal's d and 0.7 for a metal's p."}, "notes": ["Our DFT code projects the states on free atoms' orbitals, made orthogonal by Löwdin's method, and our own script averages over energy, so counts and shares are approximate.", "A shell's centre is the mean energy of the middle 80% of its filled states, over all its element's atoms, and its marks are the means around their 10% and 90% points. Its count includes its share of the bonds, so a formally empty shell has one too.", "Energies are from the valence-band top, and states are counted down to −12 eV, or −17 for Pb 6s, Pb 6p, Ge 4s, Ge 4p and S 3p. A shell may have gaps between its marks, so its centre is a mean and needn't be a level. Weight in a distant band can pull a mark far out, and the centre too.", "The shares of the highest filled and the lowest empty state are means over any states that are degenerate with them. Those within 0.3 eV can differ, since a flatter band nearby can outweigh that state.", "The rest of the states lies in shells that aren't named, such as most elements' outer s, or in no orbital, as between the atoms. Most metals' empty p shells aren't projected on, so their neighbours' counts and shares take in part of that weight.", "These states are calculated without spin–orbit coupling, which would split Pb 6p.", "The remaining notes are on the crystal's structure and ground state.", "r²SCAN puts Cu's and Ag's filled d levels too high, so such a compound's gap is typically 0.6 to 1.1 eV too narrow, and can close.", "With spin–orbit coupling a gap in r²SCAN is usually too narrow, so it needn't be nearer the real one than the gap without."], "structure": {"cell": {"a": 10.184, "b": 10.399, "c": 6.887}, "sites": [["Ag", "8c", 0.099, 0.117, 0], ["Pb", "4a", 0, 0, 0.484], ["Ge", "4b", 0.25, 0.2986, 0.4461], ["S", "4b", 0.25, 0.1172, 0.6148], ["S", "4b", 0.25, 0.4599, 0.6574], ["S", "8c", 0.0692, 0.3025, 0.2628]], "relaxed_in": "r²SCAN", "starting_structure": "a calculated one from the Materials Project"}, "values": {"filled_shells": {"Ag 4d": {"electrons_per_atom": 9.8, "centre_eV": -3.5, "lower_mark_eV": -4.7, "upper_mark_eV": -1.9}, "Pb 6s": {"electrons_per_atom": 2.0, "centre_eV": -7.55, "lower_mark_eV": -9.3, "upper_mark_eV": -2.5}, "Pb 6p": {"electrons_per_atom": 1.5, "centre_eV": null, "lower_mark_eV": null, "upper_mark_eV": -1.5}, "Ge 4s": {"electrons_per_atom": 1.2, "centre_eV": -10.58, "lower_mark_eV": -14.6, "upper_mark_eV": -6.5}, "Ge 4p": {"electrons_per_atom": 2.2, "centre_eV": null, "lower_mark_eV": null, "upper_mark_eV": -2.6}, "S 3p": {"electrons_per_atom": 4.7, "centre_eV": -3.03, "lower_mark_eV": -6.0, "upper_mark_eV": -0.9}}, "shares_within_0.3_eV_of_the_valence_band_top_percent": {"S 3p": 66, "Ag 4d": 26, "Pb 6p": 2, "Ge 4p": 1, "the rest": 4}, "shares_within_0.3_eV_of_the_conduction_band_bottom_percent": {"Pb 6p": 44, "S 3p": 18, "Ge 4s": 8, "Ge 4p": 4, "Ag 4d": 2, "the rest": 24}, "shares_of_the_highest_filled_state_percent": {"S 3p": 69, "Ag 4d": 26, "Pb 6p": 1, "Ge 4p": 1, "the rest": 3}, "shares_of_the_lowest_empty_state_percent": {"Pb 6p": 31, "S 3p": 22, "Ge 4s": 13, "Ge 4p": 4, "Ag 4d": 3, "the rest": 27}}, "ground_state": {"method": "r²SCAN", "program": "our DFT code", "energy_above_hull_meV_per_atom": 0, "magnetic_order": "none"}, "notes_on_the_results": {"notes": ["Part of Pb 6p lies far down, among the s bands, which pull its lower mark down to −12.2 eV, and can pull its centre too, which comes out at −4.16 eV, so neither is given as a value.", "Part of Ge 4p lies far down, among the s bands, which pull its lower mark down to −13.2 eV, and can pull its centre too, which comes out at −6.91 eV, so neither is given as a value."]}, "run_times": {"this_property": ["Our DFT code, r²SCAN single point with density of states (16 atoms, 75 k-points, 600-point k-mesh for the density of states): 71 s on 16 vCPUs (AMD EPYC)."]}}